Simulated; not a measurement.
{"formula": "InAlSnF6", "space_group": "Cm", "property": "Seebeck coefficient against doping and temperature", "of": {"carriers": "holes"}, "method": {"name": "Boltzmann equation at a constant relaxation time, on HSE06's bands with spin–orbit coupling, as our own script fitted them to its levels and r²SCAN's", "program": "The DFT code and BoltzTraP2 26.3.1", "known_error": "In our only tests with gaps over 1 eV in r²SCAN, on three oxides and TiCoSb, whose gaps reach 2.2 eV, it fell short of all 14 measured coefficients, typically by a third."}, "notes": ["BoltzTraP2 interpolated the bands from 439 k-points that symmetry leaves distinct, and misses further points near the edges by about 1 meV.", "Each mass is that of one parabolic band with as many holes and the same conductivity or Seebeck coefficient.", "The values without an axis are for grains of all orientations side by side. In so low a symmetry the axes are the conductivity's principal ones, which are found anew at each doping and temperature.", "While one sign of carrier conducts, the coefficient depends on how the relaxation time changes with energy, and not on its length. The second set of values has scattering in proportion to the density of states, which in doped crystals missed measurements by more, nearly always falling short, and sometimes had the wrong sign.", "Doping only moves the Fermi level in the static crystal's bands, which is crude at 10²¹ per cm³. Phonon drag and polarons are left out, and whether the crystal can be so doped or so heated isn't calculated.", "The remaining notes are on the crystal's structure and ground state.", "The gap of a halide in r²SCAN+rVV10 is typically 25 to 35% too narrow, by our tests."], "caution": "Some of these results are doubtful; see the notes after them.", "values": {"net_doping_per_cm3": [1e+18, 1e+19, 1e+20, 1e+21], "seebeck_coefficient_microvolt_per_K": {"300 K": [767, 569, 371, 176], "600 K": [811, 613, 414, 214], "900 K": [825, 626, 427, 226]}, "seebeck_coefficient_with_scattering_by_density_of_states_microvolt_per_K": {"300 K": [720, 522, 326, 147], "600 K": [806, 607, 409, 215], "900 K": [837, 639, 440, 242]}, "seebeck_coefficient_by_axis_microvolt_per_K": {"best conducting": {"300 K": [759, 561, 363, 166], "600 K": [803, 605, 406, 206], "900 K": [819, 620, 421, 220]}, "second": {"300 K": [784, 585, 388, 193], "600 K": [825, 626, 428, 227], "900 K": [834, 636, 437, 234]}, "third": {"300 K": [760, 562, 364, 168], "600 K": [804, 606, 407, 206], "900 K": [820, 621, 423, 221]}}, "conductivity_over_relaxation_time_1e18_per_ohm_m_s": {"300 K": [0.0062, 0.062, 0.62, 5.7], "600 K": [0.0044, 0.044, 0.44, 4.1], "900 K": [0.0034, 0.034, 0.34, 3.2]}, "conductivity_over_relaxation_time_by_axis_1e18_per_ohm_m_s": {"best conducting": {"300 K": [0.011, 0.11, 1.1, 9.5], "600 K": [0.007, 0.07, 0.7, 6.5], "900 K": [0.0052, 0.052, 0.52, 4.9]}, "second": {"300 K": [0.0059, 0.059, 0.59, 5.7], "600 K": [0.0048, 0.048, 0.47, 4.6], "900 K": [0.0039, 0.039, 0.38, 3.7]}, "third": {"300 K": [0.0021, 0.021, 0.2, 1.8], "600 K": [0.0014, 0.014, 0.14, 1.3], "900 K": [0.001, 0.01, 0.1, 0.96]}}, "fermi_level_below_the_valence_band_top_eV": {"300 K": [-0.17, -0.11, -0.05, 0.02], "600 K": [-0.4, -0.28, -0.16, -0.03], "900 K": [-0.63, -0.45, -0.27, -0.09]}, "conductivity_mass_in_electron_masses": {"300 K": [4.5, 4.5, 4.6, 5.0], "600 K": [6.4, 6.4, 6.5, 6.9], "900 K": [8.3, 8.4, 8.4, 8.9]}, "seebeck_mass_in_electron_masses": {"300 K": [8.3, 8.3, 8.3, 7.7], "600 K": [5.9, 5.8, 5.8, 5.4], "900 K": [4.3, 4.3, 4.3, 4.0]}, "highest_power_factor_over_relaxation_time_1e10_W_per_m_K2_s": {"300 K": 18, "600 K": 19, "900 K": 16}, "doping_at_that_power_factor_per_cm3": {"300 K": 9e+20, "600 K": 1e+21, "900 K": 1e+21}, "seebeck_coefficient_at_that_power_factor_microvolt_per_K": {"300 K": 182, "600 K": 214, "900 K": 226}, "gap_of_these_bands_eV": 4.37}, "structure": {"cell": {"a": 9.117, "b": 6.019, "c": 4.92, "beta": 90.42}, "sites": [["In", "2a", 0, 0, 0], ["Al", "2a", 0.3351, 0, 0.4335], ["Sn", "2a", 0.6603, 0, 0.5322], ["F", "2a", 0.2013, 0, 0.6907], ["F", "2a", 0.4958, 0, 0.2008], ["F", "4b", 0.2395, 0.2162, 0.2507], ["F", "4b", 0.4477, 0.2078, 0.6101]], "relaxed_in": "r²SCAN+rVV10", "starting_structure": "a calculated one from the Alexandria database"}, "ground_state": {"method": "r²SCAN+rVV10", "program": "dft", "energy_above_hull_meV_per_atom": 93, "magnetic_order": "none"}, "notes_on_the_results": {"notes": ["The bands are r²SCAN's, corrected by a fit to HSE06's own levels at 66 k-points. Near the edges the fit misses a point that is left out of it by about 2 meV, on average.", "The bands have a gap of 4.37 eV, against a gap of 3.76 eV in r²SCAN with spin–orbit coupling.", "Within 0.3 eV of their top, the valence bands have maxima at a point near k = (0, 0.53, 0) (2 valleys) and at the zone-boundary point k = (1, 0, −0.5) (one valley, 0.01 eV lower). Here k is in the reciprocal axes of the conventional cell. Valleys with a barrier of under 15 meV between them count as one.", "The highest power factor is sought among the dopings of 10¹⁷ to 10²¹ per cm³ that give the coefficient the carriers' own sign, and leave the Fermi level within 0.5 eV of the gap. At 600 and 900 K it is still rising at one of those limits.", "The remaining notes are on the crystal's structure and ground state.", "The crystal's relaxation began in space group P1 with 9 atoms in the primitive cell, and ended within 0.03 Å of the higher symmetry of space group Cm."]}, "run_times": {"this_property": ["r²SCAN single point (9 atoms, 80 k-points): 11 s on 4 vCPUs (AMD EPYC).", "r²SCAN single point (9 atoms, 288 k-points): 14 s on 16 vCPUs (AMD EPYC).", "r²SCAN single point with band energies (9 atoms, 80 k-points, bands at 245 k-points): 11 s on 16 vCPUs (AMD EPYC).", "r²SCAN single point with band energies, 2 runs (9 atoms, 80 k-points): 12 s (bands at 39 k-points) and 12 s (bands at 15 k-points) on 4 vCPUs (AMD EPYC).", "r²SCAN+SOC single point with band energies, 7 runs (9 atoms, 80 k-points): from 10 s (bands at 13 k-points) to 33 s (bands at 148 k-points) on 16 vCPUs (Intel Xeon), summing to 2.6 min.", "Gaussian-process model of a hybrid's correction to the bands, 3 runs: 1 to 2 s each on 4 vCPUs (AMD EPYC), summing to 4 s.", "HSE06+SOC single point with band energies, 2 runs (9 atoms, 36 k-points, light settings): 96 s (bands at 27 k-points) and 1.8 min (bands at 20 k-points) on 16 vCPUs (Intel Xeon).", "BoltzTraP2, band interpolation and Boltzmann transport (9 atoms, 10 bands, 439 irreducible k-points): 8 s on 4 vCPUs (AMD EPYC).", "BoltzTraP2, band interpolation and search for valleys (9 atoms, 10 bands, 439 irreducible k-points): 5 s on 4 vCPUs (AMD EPYC).", "Together these used 1.8 vCPU-hours."]}}